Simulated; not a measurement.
{"formula": "Hf4Ni3Pt", "space_group": "Pmm2", "property": "optical response and colour of a metal", "method": {"name": "r²SCAN", "program": "dft", "known_error": "In our tests on 21 metals, its reflectance near 633 nm missed the measured one by 4 percentage points in the median, but by 19 to 28 in copper, TiN and AuAl₂, and in an earlier test by 38 in VN."}, "notes": ["The spectrum is that of independent particles, without local fields or spin–orbit coupling. The free electrons' damping isn't calculated, but taken as 0.1 eV. The transitions between bands are smeared by 0.1 eV, and their lifetimes, which would smooth peaks and dips, are left out.", "A reflectance is a flat surface's at normal incidence, and the colour is that of its mirror reflection in daylight. They and ε are means over polarisations. The film is free-standing and has that mean ε, and the sunlight is AM1.5G. The sphere is far smaller than the wavelength, and a value for a range is a mean over photon energy.", "The lowest plasmon is taken as the first energy at which ε₁ rises through zero with an ε₂ under 2, or under 5 if that zero is sharp. The strongest peak of energy loss can lie far higher. Over 8 eV ε₁ often grazes zero, so the plasmon can be many eV wide, and another zero could have counted. Its energy hasn't been tested against measurement."], "structure": {"cell": {"a": 3.272, "b": 4.121, "c": 9.929}, "sites": [["Hf", "1a", 0, 0, 0], ["Hf", "1b", 0, 0.5, 0.2949], ["Hf", "1c", 0.5, 0, 0.5076], ["Hf", "1d", 0.5, 0.5, 0.7775], ["Ni", "1a", 0, 0, 0.7275], ["Ni", "1b", 0, 0.5, 0.5636], ["Ni", "1c", 0.5, 0, 0.2403], ["Pt", "1d", 0.5, 0.5, 0.0616]], "relaxed_in": "r²SCAN", "starting_structure": "a calculated one from the Alexandria database"}, "values": {"unscreened_plasma_energy_of_free_electrons_eV": 3.62, "least_unscreened_plasma_energy_over_polarisations_eV": 3.18, "polarisation_of_plasmon_and_onset": "along a", "lowest_plasmon_eV": 15.05, "interband_onset_eV": null, "reflectance_percent": {"450 nm": 50, "550 nm": 52, "633 nm": 54, "650 nm": 54}, "permittivity_at_633_nm": {"ε1": -1.3, "ε2": 18}, "interband_ε2": {"0.5 eV": 59, "0.75 eV": 58, "1 eV": 45, "1.25 eV": 33, "1.5 eV": 27, "2 eV": 17, "3 eV": 12, "5 eV": 9.4}, "plasmonic_quality_−ε1/ε2_at_633_nm": 0.08, "colour_CIELAB": {"L*": 77, "a*": 1, "b*": 2, "C*": 2}, "sunlight_absorbed_by_an_opaque_piece_percent": 41, "daylight_through_a_10_nm_film_percent": 25, "width_of_hyperbolic_range_eV": 0.0, "absorption_of_a_small_sphere_in_water_um2_per_um3": {"400 to 700 nm": 16, "700 to 1350 nm": 5.0}, "mean_interband_ε2_from_800_to_2500_nm": 44}, "ground_state": {"method": "r²SCAN", "program": "dft", "energy_above_hull_meV_per_atom": 17, "magnetic_order": "none"}, "notes_on_the_results": {"notes": ["The free electrons' plasma energy is 3.62 eV (4.2 along a, 3.4 along b and 3.2 along c). The plasmon is given for light polarised along a, where the crystal conducts best. That polarisation's ε₁ first rises through zero at 3.55 eV, but with an ε₂ of 11 that is too damped to count as a plasmon. The lowest zero that is sharp, or has little loss, is the plasmon at 15.05 eV.", "For light polarised along a, the ε₂ of the transitions between bands is already over 1 at 0.3 eV, the lowest energy that is looked at, so no onset is given. A clear window, in which it stays under 1 just above the plasmon, is looked for only where the plasmon lies under 5 eV.", "At 633 nm, by axis, ε is −10 + 20i along a, 4.5 + 17i along b and 1.8 + 16i along c. Depending on the polarisation, it reflects 65% along a, 47% along b and 49% along c, a contrast of 18 points.", "The absorption of a small sphere of it in water has no strong, clear peak between 0.5 and 5 eV, but rises to 51 μm² per μm³ by 5 eV. The sphere's plasmon needs ε₁ near −3.5 and a small ε₂.", "From 1.68 eV to 3.73 eV, ε₁ is negative for one polarisation and positive for another, and that is the widest of several such stretches. But to count as hyperbolic it has to be larger in size than ε₂ in both, and no such range is 0.05 eV wide. Within that stretch it comes nearest at 2.04 eV, where ε is −8.6 + 17i along a, 5.4 + 18i along b and 2.9 + 17i along c."]}, "run_times": {"this_property": ["r²SCAN single point with independent-particle optics (8 atoms, 480 k-points, 240-point k-mesh for the optics, 171 bands, k·p interpolation between the k-points): 3.5 min on 4 vCPUs (AMD EPYC)."]}}